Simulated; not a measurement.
{"formula": "LaPd2Al3", "space_group": "P6/mmm", "property": "Raman spectrum", "method": {"name": "harmonic modes at Γ, from force constants by perturbation theory in r²SCAN", "program": "The DFT code, with our own scripts for the modes and their symmetries", "known_error": "In our tests on 8 metals, half of 23 measured Raman lines were met within 2.1%, but three were 13 to 15% off."}, "notes": ["The lines' areas aren't calculated.", "The k-points can move a metal's low modes far: in our tests a denser mesh raised one by half in one metal, and made a large imaginary one real in another."], "caution": "Some of these results are doubtful; see the notes after them.", "structure": {"cell": {"a": 5.499, "c": 4.258}, "sites": [["La", "1a", 0, 0, 0], ["Pd", "2c", "1/3", "2/3", 0], ["Al", "3g", 0.5, 0, 0.5]], "relaxed_in": "r²SCAN", "starting_structure": "a measured one from the Crystallography Open Database"}, "values": {"lines_allowed_by_symmetry": 1, "strongest_line_cm-1": 117, "strongest_line_percent_of_area": null, "strongest_line_efficiency_1e-9_per_cm_per_sr": null, "total_efficiency_1e-9_per_cm_per_sr": null, "lines": [{"frequency_cm-1": 117, "symmetry": "E2g", "kinetic_energy_and_motion": "Pd 100%"}], "optical_modes_by_where_symmetry_allows_them": {"Raman": "E2g", "infrared": "2A2u + 3E1u", "neither Raman nor infrared": "B1g + B1u + B2u + E2u"}}, "ground_state": {"method": "r²SCAN", "program": "dft", "energy_above_hull_meV_per_atom": 0, "magnetic_order": "none"}, "notes_on_the_results": {"notes": ["In r²SCAN the crystal has no gap, so any laser would be in resonance.", "A separate calculation of its harmonic spectrum, by frozen waves, found no imaginary mode at its own wavevectors.", "The remaining notes are on the crystal's structure and ground state.", "Learned potentials relaxed some other structures of this formula and put them higher, and DFT didn't calculate them, so one may still be lower."]}, "run_times": {"this_property": ["r²SCAN DFPT Γ-point phonons with their ground state (6 atoms, 972 k-points): 3.4 min on 16 vCPUs (AMD EPYC)."]}}